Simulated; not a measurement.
{"formula": "Ba3LuRuIrO9", "space_group": "P6_3mc", "property": "magnetic ground state among collinear orders", "method": {"name": "r²SCAN", "program": "dft", "known_error": "On insulators without a U in our tests, it told rightly whether a magnet has a net moment or is an antiferromagnet in 124 of 135, missed measured ordered moments by 0.4 μB on average, and gave an order to 9 of 22 that really have none. Its competing phases and elements may have used any of our builds. Put on one zero, their energies agreed within 0.13 meV per atom in nine of ten, but about one magnetic run in fifty ended in another state."}, "notes": ["The moments are spins alone, and a site's is that within a sphere whose radius is about 0.4 of its atom's shortest bond. That holds only a third to three quarters of a 4d or 5d ion's spin.", "A label such as O1 counts that element's sites, in the structure's order.", "The values with spin–orbit coupling rest on a further run, with no atom moved and the spins started along c. All the others leave it out.", "The magnetic orders were compared without spin–orbit coupling, which is strong on Ru, and can change which is lowest."], "caution": "Some of these results are doubtful; see the notes after them.", "values": {"magnetic_order": "antiferromagnetic", "kind_of_order_is_decided_in_this_method": true, "net_moment_μB_per_formula_unit": 0.0, "site_moments_μB": {"Ru": [1.12, -1.12], "Ir": [0.13, -0.13], "O1": [0.12, -0.12], "O3": [0.07, -0.07]}, "with_spin_orbit": {"sizes_of_spin_moments_μB": {"Ru": 1.17}}, "without_it_on_the_same_k_points": {"sizes_of_spin_moments_μB": {"Ru": 1.12}}, "list_of_orders": [{"order": "the ground state's order (spins opposed in 2/3 of the Ru–Ru pairs at 5.86 Å and 1/3 at 7.96 Å)", "energy_meV_per_magnetic_atom": -16.5}, {"order": "spins opposed in 2/3 of the Ru–Ru pairs at 5.86 Å and half at 7.96 Å", "energy_meV_per_magnetic_atom": -16.0}, {"order": "spins opposed in 2/3 of the Ru–Ru pairs at 5.86 Å and 2/3 at 7.96 Å", "energy_meV_per_magnetic_atom": -15.8}, {"order": "spins opposed in none of the Ru–Ru pairs at 5.86 Å and all at 7.96 Å", "energy_meV_per_magnetic_atom": -0.4}, {"order": "parallel spins", "energy_meV_per_magnetic_atom": 0}]}, "structure": {"cell": {"a": 5.856, "c": 14.414}, "sites": [["Ba", "2a", 0, 0, 0], ["Ba", "2b", "1/3", "2/3", 0.1552], ["Ba", "2b", "1/3", "2/3", 0.8394], ["Lu", "2a", 0, 0, 0.2485], ["Ru", "2b", "1/3", "2/3", 0.4123], ["Ir", "2b", "1/3", "2/3", 0.5859], ["O", "6c", 0.1755, 0.8245, 0.3376], ["O", "6c", 0.1749, 0.8251, 0.6655], ["O", "6c", 0.49, 0.51, 0.4977]], "relaxed_in": "r²SCAN", "starting_structure": "a calculated one from the Materials Project"}, "ground_state": {"method": "r²SCAN", "program": "dft", "energy_above_hull_meV_per_atom": 2}, "notes_on_the_results": {"notes": ["By their coarse meshes of k-points, the list's energies can be several meV off.", "Spins are opposed in 2/3 of the Ru–Ru pairs at 5.86 Å and in 1/3 at 7.96 Å. The spins form (100) layers 1.7 to 3.4 Å apart, two up and two down.", "This is the lowest state found from seven collinear starts. The list's distances and energies, per Ru, are from rougher runs with fewer k-points, on the structure relaxed from parallel spins. With the full k-points, and relaxed only where that promised a gain, this state lies 16.4 meV per Ru below parallel spins. Relaxing this order promised next to no gain, so its structure is the one to which the parallel start relaxed. The list leaves out further states, from −0.2 up.", "The ground state's band edges weren't searched for again with spin–orbit coupling, so its gap with that may be too wide.", "Without a U, the gap in r²SCAN of a compound with moments on an open d shell can be several times too narrow."]}}